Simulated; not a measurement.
{"stack_from_the_bottom_up": "Al(111) | WSi2(110)", "subject": "The electrical resistance and the adhesion of a clean, sharp join of two conductors, as at the floor of a via in a chip's wiring.", "series": ["Sharp joins with Al(111) (what changes is the other conductor, and with it the match of the lattices)", "Sharp joins with WSi2(110) (what changes is the other conductor, and with it the match of the lattices)"], "method": {"structure": "Plane-wave PAW r²SCAN in our DFT code, at 0 K, with a smooth cutoff centred on 450 eV and no spin–orbit coupling. The slab has 80 atoms and 51 Å², with vacuum beyond it and a dipole correction. Its crystals share one plane lattice, at which each bulk was relaxed along the normal. Each lead's outer planes keep that bulk's spacing, and the upper ones move as one block. The rest was relaxed with 16 k-points in the plane and 0.2 eV of Gaussian smearing, without spin.", "search": "The learned potentials PET-MAD-XS and PET-MAD proposed forms, in 360 relaxations and short anneals. Those varied each crystal's translation and twin, and the number of each lead's atoms at its face (by whole formula units), which come from or go to its bulk. 2 of 2 independent searches ended within 0.01 J/m² of PET-MAD's lowest. r²SCAN relaxed 6 forms, and the lowest that kept both leads' crystals whole is given. The faces, their terminations and orientation, and the repeat were chosen, and not searched. The interfaces were kept sharp, so mixing and reaction weren't tried.", "resistance": "Landauer transmission at zero bias between two semi-infinite perfect crystals, from plane-wave PAW DFT in our DFT code, in r²SCAN, PBEsol, LAK (the meta-GGA of Lebeda, Aschebrock and Kümmel) and PBEsol+SOC (with spin–orbit coupling), all on one structure. The junction's potential comes from a slab of 160 atoms, with about 15 Å or more of each crystal, k-points that span 38 Å or more, a Gaussian smearing of 0.1 eV and no search for lower electronic states. Each crystal's potential comes from a bulk run of its own. The plane waves fade out smoothly around 330 eV in r²SCAN, 330 eV in PBEsol, 570 eV in LAK and 330 eV in PBEsol+SOC. The conductance per area, G, is averaged over the electrons' energies at 300 K, with the atoms at rest, and is summed over 1,024 inequivalent k-points in r²SCAN, which the program refined. With G₁ and G₂ the perfect crystals' ballistic conductances, the specific resistance is 1/G − (1/G₁ + 1/G₂)/2, a formula that takes the arriving electrons' directions to be randomised. 1 fΩ m² is 10⁻¹⁵ Ω m².", "adhesion": "The work of adhesion parts two materials. A bare lead is left with a perfect, pure face, for which any atoms come from or go to its bulk. Each half keeps the stack's plane lattice, and was shaken and relaxed by r²SCAN, with no search for reconstructions. The energies are single points with 36 k-points and 0.15 eV of smearing, extrapolated to none, each with a search for lower electronic states, which tries other magnetic orders in r²SCAN only. PBEsol and RPBE use r²SCAN's structures, scaled evenly to their own mean volume of the two leads."}, "checks_and_errors": {"resistance": "This method missed its lab check. On sharp joins of 27 pairs of elemental metals, the main method differed from the resistances measured in cold, mostly sputtered multilayers by a factor of 1.8 on average, with 16 too high, and several off by over threefold. A magnet counted by a quarter of the sum of its two spins' resistances. Without the 4 pairs that mix most in those samples the mean factor was 1.6. Where two pairs' measurements differ by over 75%, it ordered them rightly 83% of the time. Through a layer of h-BN it was many orders of magnitude under the one measurement, whose transferred sheet may not have been in clean contact. We found no usable measurement for a conducting liner, a residue or a compound's join. As a second code, SIESTA with TBtrans repeated 88 of our smaller junctions in PBEsol, on the same structures and by the same formula. Of those, 53 had a liner or residue, and 81 were drawn at random. It gave no result on 2 more. It hadn't finished 2 more. Our DFT code's whole resistance differed from SIESTA's by a median 1.9%, and by at most 17%.", "adhesion": "Works of adhesion missed our lab check, on 12 similar pairs, nearly all with Cu. Clean cells at 0 K differed from the measurements, most of which were made hot, by 99% of their size on average (10 too high).", "our_tests_of_these_stacks": "In 12 stacks, longer leads with refined k-points moved the resistance by under 4%, but by 9% through graphene. In eight, denser k-points moved the work by under 1%. Relaxing 4 Å more of each lead moved the work by up to 3%, and the resistance by up to 4% in six joins and by 5, 9 and 21% through three crystalline films. In 12 joins drawn at random, a search of twice the effort from another seed found a form over 0.01 J/m² lower once, by 0.02 J/m². Another orientation can change both values far more. ", "limits": "A real join is often rough, mixed or contaminated. A small repeat has no widely spaced misfit dislocations, and fixes the crystals' orientation and strain."}, "layers_in_r²SCAN": {"lower Al": {"crystal": "fcc", "surface_cells": 7, "principal_strains_in_the_plane_percent": [2.6, 2.2], "strain_along_the_normal_percent": -2.0}, "upper WSi2": {"crystal": "C11b", "surface_cells": 3, "principal_strains_in_the_plane_percent": [-2.1, -2.5], "strain_along_the_normal_percent": 0.8, "least_angle_between_its_closest_rows_and_those_of_the_crystal_below_deg": 19}, "atoms_added_to_the_lower_and_the_upper_lead's_perfect_face": [0, 0]}, "resistance": {"by_method": {"r²SCAN": {"specific_resistance_fOhm_m2": 6.93, "conductance_per_fOhm_m2": 0.09058, "perfect_crystal's_ballistic_conductance_per_fOhm_m2": {"lower Al": 1.32, "upper WSi2": 0.134}, "percent_of_channels_reflected": {"lower Al": 93.1, "upper WSi2": 32.3}, "percent_that_must_reflect_for_want_of_a_channel_at_the_same_wavevector_of_this_cell": {"lower Al": 90.0, "upper WSi2": 0.0}, "program's_estimate_of_the_k_sum's_error_in_the_conductance_percent": 1.0}, "PBEsol": {"specific_resistance_fOhm_m2": 6.55, "conductance_per_fOhm_m2": 0.09556, "perfect_crystal's_ballistic_conductance_per_fOhm_m2": {"lower Al": 1.39, "upper WSi2": 0.141}, "percent_of_channels_reflected": {"lower Al": 93.1, "upper WSi2": 32.0}, "percent_that_must_reflect_for_want_of_a_channel_at_the_same_wavevector_of_this_cell": {"lower Al": 90.0, "upper WSi2": 0.0}, "program's_estimate_of_the_k_sum's_error_in_the_conductance_percent": 1.0}, "LAK": {"specific_resistance_fOhm_m2": 7.06, "conductance_per_fOhm_m2": 0.08873, "perfect_crystal's_ballistic_conductance_per_fOhm_m2": {"lower Al": 1.3, "upper WSi2": 0.131}, "percent_of_channels_reflected": {"lower Al": 93.2, "upper WSi2": 32.1}, "percent_that_must_reflect_for_want_of_a_channel_at_the_same_wavevector_of_this_cell": {"lower Al": 90.0, "upper WSi2": 0.0}, "program's_estimate_of_the_k_sum's_error_in_the_conductance_percent": 0.9}, "PBEsol+SOC": {"specific_resistance_fOhm_m2": 6.68, "conductance_per_fOhm_m2": 0.09324, "perfect_crystal's_ballistic_conductance_per_fOhm_m2": {"lower Al": 1.39, "upper WSi2": 0.136}, "percent_of_channels_reflected": {"lower Al": 93.3, "upper WSi2": 31.3}, "percent_that_must_reflect_for_want_of_a_channel_at_the_same_wavevector_of_this_cell": {"lower Al": 90.0, "upper WSi2": 0.0}, "program's_estimate_of_the_k_sum's_error_in_the_conductance_percent": 0.9}}, "range_across_methods_as_percent_of_their_mean": 7.4, "what_it_adds_to_a_via_of_10_by_10_nm_in_r²SCAN_ohm": 69.3, "specific_resistance_if_the_join_scattered_every_electron_at_random_from_r²SCAN's_leads_fOhm_m2": 4.11}, "adhesion": {"lower Al | upper WSi2": {"work_of_adhesion_J_m2": {"r²SCAN": 2.42, "PBEsol": 2.66, "RPBE": 2.1}, "work_functions_of_the_parted_faces_in_r²SCAN_eV": {"lower half": 4.17, "upper half": 4.24}}}, "with_copper_for_comparison": {"Cu(111) | Al(111)": {"specific_resistance_fOhm_m2": {"r²SCAN": 0.381, "PBEsol": 0.328, "LAK": 0.408}, "work_of_adhesion_J_m2": {"r²SCAN": 2.55, "PBEsol": 2.68, "RPBE": 1.96}}, "Cu(111) | WSi2(110)": {"specific_resistance_fOhm_m2": {"r²SCAN": 11.6, "PBEsol": 10.9, "LAK": 11.8, "PBEsol+SOC": 11.1}, "work_of_adhesion_J_m2": {"r²SCAN": 3.0, "PBEsol": 3.28, "RPBE": 2.36}}}, "bonds_and_charges_in_r²SCAN": {"lower Al | upper WSi2": {"spacing_of_the_two_first_layers_A": 2.34, "their_ranges_of_heights_A": [0.21, 0.18], "pairs_of_the_two_materials": {"Al-Si": {"shortest_A": 2.58, "within_2.78_A": {"per_nm2": 15.8, "mean_A": 2.64}}, "Al-W": {"shortest_A": 2.63, "within_3.19_A": {"per_nm2": 13.8, "mean_A": 2.79}}}, "atoms_at_the_interface": {"lower Al": {"Al": {"atoms": 7, "mean_bader_charge_e": 0.49}}, "upper WSi2": {"W": {"atoms": 3, "mean_bader_charge_e": -0.48}, "Si": {"atoms": 6, "mean_bader_charge_e": -0.37}}}}, "the leads' deeper relaxed planes": {"lower Al": {"Al": {"atoms": 14, "mean_bader_charge_e": 0.01}}, "upper WSi2": {"W": {"atoms": 6, "mean_bader_charge_e": 0.04}, "Si": {"atoms": 12, "mean_bader_charge_e": -0.01}}}, "net_bader_charge_e_per_nm2": {"lower Al": 7.1, "upper WSi2": -7.1}}, "notes": ["In r²SCAN, PBEsol, LAK and PBEsol+SOC: a crystal has few channels. "], "structure": {"about": "The relaxed slab. Its first 14 atoms and its next 18 are perfect crystal, which the lower and the upper lead continue.", "cell_A": [[7.6622, 0.0, 0.0], [-3.8547, 6.6219, 0.0], [0.0, 0.0, 34.0]], "atoms_A": [["Al", 3.258, 5.05, 8.761], ["Al", 6.556, 1.266, 8.761], ["Al", -1.664, 4.104, 8.761], ["Al", 1.633, 0.32, 8.761], ["Al", 1.076, 3.158, 8.761], ["Al", 0.519, 5.996, 8.761], ["Al", 3.816, 2.212, 8.761], ["Al", 2.157, 6.312, 6.5], ["Al", 5.455, 2.528, 6.5], ["Al", -2.765, 5.366, 6.5], ["Al", 0.532, 1.582, 6.5], ["Al", -0.025, 4.42, 6.5], ["Al", 3.272, 0.636, 6.5], ["Al", 2.715, 3.474, 6.5], ["W", 4.071, 5.207, 24.86], ["W", 4.087, 0.793, 24.86], ["W", 0.248, 3.0, 24.86], ["Si", 6.638, 0.787, 24.86], ["Si", 2.799, 2.994, 24.86], ["Si", -1.04, 5.202, 24.86], ["Si", 1.536, 0.798, 24.86], ["Si", 5.359, 3.005, 24.86], ["Si", 1.52, 5.213, 24.86], ["W", 2.152, 6.311, 27.148], ["W", 2.168, 1.896, 27.148], ["W", -1.671, 4.104, 27.148], ["Si", 4.718, 1.891, 27.148], ["Si", 0.88, 4.098, 27.148], ["Si", -2.959, 6.305, 27.148], ["Si", -0.383, 1.902, 27.148], ["Si", 3.44, 4.109, 27.148], ["Si", -0.399, 6.316, 27.148], ["Al", 6.227, 1.29, 15.657], ["Al", -1.674, 4.105, 15.521], ["Al", 1.94, 0.302, 15.694], ["Al", 0.871, 2.911, 15.727], ["Al", 0.651, 5.727, 15.666], ["Al", 3.672, 2.471, 15.691], ["Al", 3.457, 5.302, 15.702], ["Al", 5.429, 2.538, 13.286], ["Al", -2.747, 5.401, 13.312], ["Al", 0.521, 1.545, 13.388], ["Al", -0.002, 4.378, 13.314], ["Al", 3.329, 0.652, 13.396], ["Al", 2.685, 3.517, 13.382], ["Al", 2.165, 6.313, 13.36], ["Al", 4.343, 3.802, 11.043], ["Al", 0.0, 0.005, 11.043], ["Al", -0.575, 2.824, 11.041], ["Al", -1.108, 5.678, 11.052], ["Al", 2.173, 1.893, 11.086], ["Al", 1.615, 4.721, 11.045], ["Al", 4.902, 0.944, 11.044], ["W", 2.166, 1.895, 17.991], ["W", -1.673, 4.104, 18.155], ["W", 2.153, 6.312, 17.988], ["Si", 0.868, 4.118, 18.003], ["Si", -2.968, 6.291, 17.984], ["Si", 4.746, 1.901, 17.987], ["Si", 3.45, 4.092, 17.99], ["Si", -0.424, 6.307, 17.973], ["Si", -0.379, 1.912, 17.976], ["W", 0.261, 2.993, 20.298], ["W", 4.058, 5.212, 20.3], ["W", 4.087, 0.794, 20.293], ["Si", -1.032, 5.215, 20.3], ["Si", 6.639, 0.792, 20.266], ["Si", 2.802, 2.997, 20.275], ["Si", 1.518, 5.211, 20.276], ["Si", 1.535, 0.793, 20.267], ["Si", 5.352, 2.993, 20.303], ["W", -1.671, 4.104, 22.582], ["W", 2.15, 6.313, 22.58], ["W", 2.169, 1.895, 22.58], ["Si", -2.959, 6.309, 22.571], ["Si", 4.719, 1.892, 22.577], ["Si", 0.882, 4.1, 22.572], ["Si", -0.4, 6.315, 22.578], ["Si", -0.384, 1.898, 22.572], ["Si", 3.437, 4.107, 22.573]]}, "run_times": ["r²SCAN relaxation of a bulk crystal, in our DFT code (1 atoms): 4 s on 8 vCPUs (AMD EPYC).", "r²SCAN relaxation of a bulk crystal, in our DFT code (3 atoms): 17 s on 16 vCPUs (AMD EPYC).", "r²SCAN relaxation of the bulk crystals on their common plane lattice, in our DFT code (3 atoms): 116 s on 16 vCPUs (Intel Xeon).", "search for the stack's forms with the learned potentials PET-MAD-XS and PET-MAD, 2 runs (80 atoms): 377 to 424 s each on 16 vCPUs (AMD EPYC).", "r²SCAN relaxation of the stack, in our DFT code, 6 runs (78 to 80 atoms): 174 to 431 s each on 16 vCPUs (AMD EPYC 9R45, Intel Xeon, Intel Xeon 6975P-C, Intel Xeon Platinum 8259CL).", "r²SCAN single point of a strained bulk crystal, in our DFT code (1 atoms): 45 s on 16 vCPUs (Intel Xeon 6975P-C).", "r²SCAN single point, in our DFT code, 3 runs (35 to 80 atoms): 265 to 455 s each on 16 vCPUs (AMD EPYC, Intel Xeon 6975P-C).", "r²SCAN relaxation of one of the parted halves, in our DFT code, 2 runs (35 to 45 atoms): 26 to 55 s each on 16 vCPUs (Intel Xeon).", "PBEsol relaxation of a bulk crystal, in our DFT code (1 atoms): 4 s on 8 vCPUs (AMD EPYC).", "PBEsol relaxation of a bulk crystal, in our DFT code (3 atoms): 21 s on 16 vCPUs (AMD EPYC).", "PBEsol single point, in our DFT code, 3 runs (35 to 80 atoms): 59 to 1,129 s each on 16 vCPUs (Intel Xeon 6975P-C, Intel Xeon Platinum 8488C).", "RPBE relaxation of a bulk crystal, in our DFT code (1 atoms): 5 s on 8 vCPUs (AMD EPYC).", "RPBE relaxation of a bulk crystal, in our DFT code (3 atoms): 21 s on 16 vCPUs (AMD EPYC).", "RPBE single point, in our DFT code, 3 runs (35 to 80 atoms): 54 to 454 s each on 16 vCPUs (AMD EPYC, AMD EPYC 9755, Intel Xeon 6975P-C).", "r²SCAN transmission in our DFT code, 2 runs (160 atoms): 35 to 173 s each on one H100.", "PBEsol transmission in our DFT code, 2 runs (160 atoms): 48 to 194 s each on one H100.", "LAK transmission in our DFT code, 2 runs (160 atoms): 67 to 253 s each on one H100.", "PBEsol+SOC transmission in our DFT code, 2 runs (160 atoms): 144 to 1,373 s each on one H100."]}